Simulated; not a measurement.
{"formula": "ZrTaPt4", "space_group": "C2/m", "property": "electric field gradients and quadrupole couplings", "method": {"name": "r²SCAN", "program": "dft", "known_error": "These runs use's own PAW data, which differ from the ground state's."}, "notes": ["The gradients are for atoms at rest. Vzz is the tensor's principal value of largest size. A coupling is the size of eQVzz/h, for the isotope's tabulated quadrupole moment Q (Stone, IAEA, INDC(NDS)-0833, 2021). A site's number counts its element's sites in the structure's order.", "Spin–orbit coupling is left out, which can move the gradients at and beside Ta and Pt. In our tests it moved some heavy elements' by next to nothing, and Bi's in Bi₂Se₃ by over half."], "caution": "Some of these results are doubtful; see the notes after them.", "structure": {"cell": {"a": 9.223, "b": 3.432, "c": 6.866, "beta": 111.84}, "sites": [["Zr", "2a", 0, 0, 0], ["Ta", "2c", 0, 0, 0.5], ["Pt", "4i", 0.3375, 0, 0.1814], ["Pt", "4i", 0.3415, 0, 0.6601]], "relaxed_in": "r²SCAN", "starting_structure": "a calculated one from the Alexandria database"}, "values": {"sites": {"Zr": {"Vzz_1e21_V_per_m2": -1.44, "asymmetry": 0.31, "isotope": "91Zr", "quadrupole_coupling_size_MHz": 6.12, "highest_NQR_line_MHz": 1.8}, "Ta": {"Vzz_1e21_V_per_m2": 2.32, "asymmetry": 0.51, "isotope": "181Ta", "quadrupole_coupling_size_MHz": 178, "highest_NQR_line_MHz": 37.1}, "Pt1": {"Vzz_1e21_V_per_m2": -25.0, "asymmetry": 0.07, "Vzz_axis": "along its bonds to Pt and Zr"}, "Pt2": {"Vzz_1e21_V_per_m2": -22.8, "asymmetry": 0.03, "Vzz_axis": "along its bonds to Pt and Ta"}}}, "ground_state": {"method": "r²SCAN", "program": "dft", "energy_above_hull_meV_per_atom": 22, "magnetic_order": "none"}, "notes_on_the_results": {"notes": ["By Löwdin's projections in the DFT code, Pt1's d orbitals hold 8.98 electrons, and dxy + dx²−y² − (dxz + dyz)/2 − dz² is 0.00, with z along the axis of Vzz; Pt2's d orbitals hold 8.97 electrons, and dxy + dx²−y² − (dxz + dyz)/2 − dz² is +0.01, with z along the axis of Vzz. These counts move charge from anions to cations, so they compare only between sites with like neighbours, and to about 0.03 electron. A positive imbalance makes Vzz more positive, but uneven p orbitals, which aren't counted, often outweigh it.", "The gradient at Pt1 and Pt2 is what is left of large parts that cancel.", "At Zr and Ta, a coarser mesh of k-points may change the gradient by up to a quarter, or by 0.04 × 10²¹ V/m² where it is small.", "We haven't compared a gradient at Pt1 and Pt2 with measurement, so the known error doesn't cover it."]}, "run_times": {"this_property": ["r²SCAN single point with electric field gradients (6 atoms, 3,888 k-points): 48 s on 16 vCPUs (Intel Xeon).", "r²SCAN single point with electric field gradients on a coarser k-mesh as a check (6 atoms, 1,920 k-points): 2.3 min on 4 vCPUs (Intel Xeon).", "r²SCAN single point (6 atoms, 945 k-points): 36 s on 4 vCPUs (AMD EPYC).", "Together these used 24 vCPU-minutes."]}}